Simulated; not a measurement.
{"formula": "Ca2Co2O5", "space_group": "Ima2", "property": "relaxed structure and formation energy", "method": {"name": "r²SCAN+U (U = 2.3 eV on Co)", "program": "dft", "known_error": "On oxides and halides with a U in our tests, it missed measured formation enthalpies by 0.03 eV per atom and volumes by 1% on average. Its competing phases and elements may have used any of our builds. Put on one zero, their energies agreed within 0.13 meV per atom in nine of ten, but about one magnetic run in fifty ended in another state."}, "notes": ["A learned potential took the relaxation's first steps, and DFT finished it. No distortion of lower symmetry was looked for, except any that an order of spins or orbitals brings, so the crystal may be unstable against one.", "The hull is built from a list of measured and predicted phases of these elements, in the same method. Most of those were relaxed by a learned potential and then loosely by DFT, which in a few left the potential's cell as it was.", "The energies of the metals with a U, and of O₂, F₂ and Cl₂, each have a shift that is fitted to measured formation enthalpies.", "The states at the Fermi level are averaged over about 0.1 eV.", "A label such as Co1 counts that element's sites, in the structure's order.", "The formation energy is relative to fcc Ca, Co's fitted energy and O₂'s fitted energy.", "The relaxed crystal is itself among the listed phases, one from the Materials Project.", "r²SCAN+U can choose the wrong magnetic order, or give one to a crystal that really has none."], "caution": "Some of these results are doubtful; see the notes after them.", "values": {"formation_energy_eV_per_atom": -2.123, "energy_above_hull_meV_per_atom": 71, "band_gap_eV": 0.0, "states_at_fermi_level_per_eV_per_atom": 0.09, "unenhanced_sommerfeld_coefficient_mJ_per_K2_per_mol_of_atoms": 0.22, "density_g_per_cm3": 4.32, "volume_Å3_per_atom": 11.88, "magnetic_order": "ferrimagnetic", "kind_of_order_is_decided_in_this_method": true, "net_moment_μB_per_formula_unit": 2.0, "dimensions_of_bonding": 3, "is_polar": true, "nearest_neighbours_Å": {"Co–O": 1.8, "Ca–O": 2.29}, "neighbours": {"Ca": "8 O at 2.29 to 2.80 Å [1 more O at 3.23 Å]", "Co1": "6 O (2 at 1.90, 2 at 1.91 and 2 at 2.12 Å) [CoO₆ octahedron, uneven bonds, angles 87 to 94°]", "Co2": "4 O (2 at 1.80, 1 at 1.93 and 1 at 1.95 Å) [CoO₄ tetrahedron, angles 102 to 132°]", "O1": "2 Co at 1.93 and 1.95 Å (119° apart) and 2 Ca at 2.29 Å", "O2": "2 Co at 1.90 and 1.91 Å (168° apart) and 4 Ca at 2.42 to 2.57 Å", "O3": "2 Co at 1.80 and 2.12 Å (146° apart) and 3 Ca (1 at 2.34, 1 at 2.54 and 1 at 2.80 Å)"}, "shortest_distances_of_other_pairs_Å": {"Ca–Co": 3.04, "Ca–Ca": 3.24, "Co–Co": 3.35}, "lowest_mixture_of_other_formulas": [{"formula": "CaCo2O4", "space_group": "Pmmn", "share_of_atoms": 0.778, "formation_energy_eV_per_atom": -1.879, "structure_is_from": "the Materials Project"}, {"formula": "CaO", "space_group": "Fm-3m", "share_of_atoms": 0.222, "formation_energy_eV_per_atom": -3.293, "structure_is_from": "the Materials Project"}], "energy_above_that_mixture_meV_per_atom": 71}, "measured": ["Measured on Ca2Co2O5 (Pbcm): volume 12.01 Å³/atom (300 K, diffraction).", "Measured on Ca2Co2O5 (Pbcm): volume 11.94 Å³/atom (100 K, diffraction)."], "structure": {"cell": {"a": 14.94, "b": 5.47, "c": 5.232}, "sites": [["Ca", "8c", 0.108, 0.0209, 0], ["Co", "4a", 0, 0, 0.4924], ["Co", "4b", 0.25, 0.5588, 0.0382], ["O", "4b", 0.25, 0.6116, 0.4071], ["O", "8c", 0.0135, 0.7474, 0.2446], ["O", "8c", 0.1398, 0.0617, 0.4749]], "relaxed_in": "r²SCAN+U (U = 2.3 eV on Co)", "before_relaxation": {"source": "a calculated one from the Alexandria database", "space_group": "Ima2", "cell": {"a": 14.904, "b": 5.567, "c": 5.317}, "sites": [["Ca", "8c", 0.1077, 0.0225, 0], ["Co", "4a", 0, 0, 0.4913], ["Co", "4b", 0.25, 0.5622, 0.0362], ["O", "4b", 0.25, 0.6155, 0.4008], ["O", "8c", 0.014, 0.747, 0.2435], ["O", "8c", 0.1407, 0.0648, 0.4712]]}}, "notes_on_the_results": {"notes": ["Through its 8 O, Ca shares faces with 3 Ca and 3 Co, edges with 2 Co, and corners with 9 Ca and 3 Co. Through its 6 O, Co1 shares faces with 6 Ca, edges with 2 Ca, and corners with 6 Co (Co–O–Co 146 to 168°). Through its 4 O, Co2 shares edges with 2 Ca, and corners with 6 Ca and 4 Co (Co–O–Co 119 to 146°).", "Another structure of this formula, a measured one (COD 4002084) in space group Pbcm, lies 5 meV per atom below the crystal, which counts as a tie, and has nearly the same volume.", "Occupations of the d shells' natural orbitals, out of 1 for each spin, with U = 2.3 eV on Co: Co1, majority 1.00 × 3, 0.92, 0.69 and minority 0.99 × 2, 0.26, 0.18, 0.13; Co2, majority 1.00 × 2, 0.99 × 3 and minority 0.97, 0.36, 0.30, 0.21, 0.20.", "The electrons with a U may settle in several states, and this is the lowest that a search found in this cell.", "Its electrons could fill whole bands, but these overlap the next by at least 0.71 eV.", "The crystal comes out as a metal with its U, which suits insulators: a U favours moments, and an order of charges or orbitals that would open a gap can be missed."]}, "run_times": {"relaxation_and_ground_state": ["The learned potential PET-OMat, first guess at the structure, which DFT may not use (18 atoms): 6 s on 4 vCPUs (Intel Xeon).", "r²SCAN+U single point, 6 runs (18 atoms): from 8 s (24 k-points, spin-polarised, light settings) to 24 s (72 k-points, spin-polarised) on 4 vCPUs (AMD EPYC), summing to 89 s.", "r²SCAN+U single point, 15 runs (spin-polarised): from 9 s (18 atoms, 144 k-points, light settings) to 2.2 min (36 atoms, 120 k-points, light settings) on 16 vCPUs, summing to 8.6 min.", "r²SCAN+U search for the lowest filling of the orbitals, 2 runs (18 atoms, 15 k-points, spin-polarised, light settings): 13 to 97 s each on 4 vCPUs (AMD EPYC).", "r²SCAN+U relaxation, 2 runs (18 atoms, 200 k-points, spin-polarised): 23 s (5 steps) and 31 s (8 steps) on 16 vCPUs (AMD EPYC).", "r²SCAN+U single point with band energies, 4 runs (18 atoms, 400 k-points, spin-polarised): from 24 s (bands at 23 k-points) to 1.8 min (bands at 184 k-points) on 16 vCPUs, summing to 3.8 min.", "Together these used 3.8 vCPU-hours."]}}